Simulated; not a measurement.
{"step": "Co(Me-amd)2* → Co(Me-amd)* + Me-amd*", "covered_by": "Me-amd*, 3 in the cell, or 2.0 a nm²", "abbreviations": {"Me-amd": "N,N'-dimethylacetamidinate, C4H9N2"}, "face": "CoSi₂(111)", "about": "Part of a network of reactions for the thermal atomic layer deposition of CoSi2 on itself. The slab was cut from the crystal at rev-vdW-DF2's lattice (a = 5.349 Å), and is 10.7 Å thick, with its lowest 50% of atoms held and Si outermost. In rev-vdW-DF2 it had the lowest surface energy of 18 endings of 9 low-index faces that aren't polar, each in its smallest cell, at chemical potentials midway between those of the film's equilibria with its two neighbouring solids. In rev-vdW-DF2's tests of this slab with Cl, CO and an adatom, a finer k-mesh than the energies' moved an energy of adsorption by up to 0.02 eV (1.6%), a wider cell (where the site was the same) by 0.01 eV (1.2%), and more held layers by 0.09 eV (7.5%), where the percentages are of those energies' mean size.", "method": "Plane-wave PAW DFT in our DFT code. rev-vdW-DF2 made the structures and vibrations, from starts that learned potentials proposed, and r²SCAN+rVV10, optB88-vdW and RPBE are single points on those structures. optB88-vdW is close kin to rev-vdW-DF2, so their agreement shows little. RPBE has no dispersion, so it binds large fragments too weakly, to the slab and to each other. A star marks what is adsorbed. Energies are electronic, with no zero-point energy unless they say so. PET-MAD ran with D3 dispersion. The slab is Co48Si96, with its lowest 72 atoms held, in a cell of 1.49 nm² by 30 Å, with a dipole correction. Its k-mesh is 2×2 shifted for structures and 3×3 shifted for energies, which are extrapolated from a Gaussian smearing of 0.2 eV. Each energy had a search for lower electronic states. rev-vdW-DF2's also tested for a magnet, and the other methods have spin only where it found one. In a bond or a structure the slab's atoms are marked (s) and the layer's (l), and z is from the slab's highest atom under the layer alone. Atoms count as bonded within 1.22 times the sum of their covalent radii plus 0.1 Å, and hollows of different stacking aren't told apart. Wavenumbers are with the slab held still, so by the reduced mass the stretch of a bond to one of its atoms is too low, by up to about half where that atom is much the lighter. The layer is held still too, so the stretch of a heavy atom's bond to one of its light atoms can be several times too low. The layer's copies are spectators, and whatever the equation names is added to them. Every structure has that same count, which stay whole on the slab but are arranged anew, and its energy is taken against the layer alone, as its own search arranged it, which needn't be the lowest way. What is added can squeeze the spectators into the rest of a small cell, which can cost more than on a wide face at this coverage. Only a metal atom that is added, bare or in a complex, may bond to spectators, and not if one of its ligands is their like. Any other bond to one counts as another species, and so as another step. Whether such a layer would form, or last at a process's temperature, isn't tested here. Each reactant and product is at its lowest found, in a cell of its own with the whole layer. But Co(Me-amd)2* was sought by landing the free molecule, so a lower form may lie behind a barrier. A path may pass through such a form, and the values still count from the given one.", "the_layer_alone_in_rev-vdW-DF2": {"copies_by_their_bonds": {"N to 1 Co; N to 1 Si": 2, "N to 1 Co and 1 Si; N to 1 Si": 1}}, "search": "The learned potential PET-MAD began 32 scans, tried tops in 64 further arrangements of the spectators, and refined the lowest. DFT tried 2 of its lowest paths, and a lower one may exist. Moves between sites, of the spectators too, are taken to be faster than the step.", "known_errors": ["Against 15 barriers of small molecules on Ru, Rh, Ir and NiAl, derived from measurements (three are those of functionals that match molecular beams, one of them RPBE), the mean absolute error was 0.41 eV (46% of the mean size) in rev-vdW-DF2, 0.50 (55%) in r²SCAN+rVV10, 0.35 (39%) in optB88-vdW and 0.16 (18%) in RPBE. On average rev-vdW-DF2 put the 7 from the gas 0.56 eV (77%) too low, the 5 splittings on the surface 0.29 eV (31%) too low and the 3 recombinations 0.28 eV (22%) too high. In rev-vdW-DF2, 29 differences between them of over 0.2 eV (0.87 on average) were 58% off, and 86% had the right sign. So rev-vdW-DF2 missed our pass mark (0.2 eV and 25%, with differences under 50% off and 85% right in sign). RPBE met it. Trends between faces are barely tested. No measured case had a halogen, a precursor or a large ligand, or was on Mo or a silicide.", "In all 26 whole reactions that were checked against tabulated enthalpies (of metal halides, carbonyls and RuO₄), all four methods put the way from the gaseous precursor to the film too far uphill, by a mean 1.6 to 1.9 eV a molecule (47% to 57% of the mean size). Their spread doesn't show this error, and how it's shared among the steps is unknown.", "That check is of clean faces. Among spectators only two values were checked, water's binding among O on Ru and CO's barrier to burning among O on Rh (with 0.44 of a layer, against the measured 0.5), and the mean absolute error was 0.18 eV (20% of the mean size) in rev-vdW-DF2, 0.33 (37%) in r²SCAN+rVV10, 0.18 (21%) in optB88-vdW and 0.27 (30%) in RPBE. These are too few for a pass.", "A lower arrangement may exist. A fragment that is no step's reactant has seldom had such a start.", "Of 161 random states and tops on covered faces, a search twice as long from another seed found one lower by over 0.1 eV for 29 (18%), by 1.12 eV at most, and only a higher one for 25. It found one for 1 of the 2 that had none.", "In 14 random cases with no spin in the narrower cells, VASP's r²SCAN+rVV10 gave the saddles' heights over their two ends within 0.008 eV of this program's on average (1.0% of their mean size), and 0.04 eV at worst."], "outcome": "In DFT a rough band between a minimum of the reactants and one of the products showed no saddle above both, so the top is the highest minimum on it.", "top_above_the_reactants_eV": {"covered": {"rev-vdW-DF2": 0.07, "r²SCAN+rVV10": -0.03, "optB88-vdW": 0.12, "RPBE": 0.17, "range": "0.20 eV, of values near zero (0.15 eV without RPBE)"}}, "top_above_the_free_molecule_eV": {"covered": {"rev-vdW-DF2": -2.38, "r²SCAN+rVV10": -2.17, "optB88-vdW": -2.64, "RPBE": 1.07, "range": "3.71 eV, 180% of their mean size (0.47 eV without RPBE)", "signs": "differ, but only by RPBE's"}}, "entrance": "PET-MAD pressed the molecule through the layer onto the slab and lifted it off in several ways, and DFT relaxed only the highest point of the lowest one or two, with the height of its centre held and springs that keep its bonds from stretching far, which can raise it. A point whose layer then moved by over 0.8 Å is passed over, so the easiest way in may be lower. It lay 5.1 Å from the slab, and at -0.16 eV against the free molecule in rev-vdW-DF2. So no clear barrier over the gas was seen, but the potential may hide one further in. The layer moved by up to 0.7 Å in that relaxation, so a point further in may lie higher.", "rates": {"about": "By transition-state theory, at kT/h over the highest in free energy of the top and the two sides, with no tunnelling, diffusion or count of equivalent paths. Where two fragments meet, a constant is per site, and is to be multiplied by both coverages. The adsorbate's atoms vibrate harmonically on a rigid slab, with imaginary modes and those under 50 cm⁻¹ raised to that, which understates the entropy of what is loosely bound. They leave out the layer's own vibrations and the entropy of its arrangements. The products apart have no energy here, so no rise to them is counted.", "°C": [200, 300, 400], "forward": {"rev-vdW-DF2_zero_point_change_to_the_top_eV": 0.01, "rev-vdW-DF2_prefactor_over_the_top_at_300_°C_per_s": "5.4e+12", "log10_rate_constant_per_s": {"rev-vdW-DF2": [11.7, 12.0, 12.1], "r²SCAN+rVV10": [12.8, 12.9, 12.9], "optB88-vdW": [11.3, 11.6, 11.8], "RPBE": [10.8, 11.2, 11.5], "range": [2.0, 1.7, 1.4], "range_without_RPBE": [1.5, 1.3, 1.1]}}, "from_the_gas": {"about": "Of an ideal gas that is trapped at every collision, and then either leaves or takes this step, on 15 sites a nm². It assumes a free way to where the path begins, which may be a ready hole in the layer, so the real chance may be orders of magnitude lower.", "collisions_per_site_and_s_at_10_Pa": [5300.0, 4800.0, 4500.0], "log10_chance_per_collision_if_the_way_in_is_free": {"rev-vdW-DF2": [0.0, 0.0, 0.0], "r²SCAN+rVV10": [0.0, 0.0, 0.0], "optB88-vdW": [0.0, 0.0, 0.0], "RPBE": [-25.7, -23.3, -21.6], "range": [25.7, 23.3, 21.6], "range_without_RPBE": [0.0, 0.0, 0.0]}}}, "in_rev-vdW-DF2": {"apart": {"Co(Me-amd)2*": "Co to 2 Co and 4 Si; N to 1 Si (×2)"}, "along_the_path": {"before": {"eV_against_the_top_on_the_structures_mesh": 0.0, "parting_Co1–N27_Å": 2.28, "bonded": "Co to 2 Co and 4 Si; N to 1 Si (×2); N to 1 Co"}, "top": {"eV_against_the_top_on_the_structures_mesh": 0.0, "parting_Co1–N27_Å": 2.28, "bonded": "Co to 2 Co and 4 Si; N to 1 Si (×2); N to 1 Co"}, "after": {"eV_against_the_top_on_the_structures_mesh": -0.04, "parting_Co1–N27_Å": 2.95, "bonded": "Co to 3 Co and 4 Si; N to 1 Si (×2); N to 1 Co"}}, "at_the_top": {"bonds_to_the_slab_Å": {"Co1–Si(s)": [2.23, 2.36, 2.37, 2.72], "Co1–Co(s)": [2.45, 2.47], "N6–Si(s)": [1.89], "N21–Si(s)": [1.88], "N27–Co(s)": [2.09]}, "own_bonds_Å": {"C2–N6": 1.45, "N6–C7": 1.34, "C7–C8": 1.51, "Co1–N12": 1.94, "C7–N12": 1.33, "N12–C13": 1.46, "C17–N21": 1.45, "N21–C22": 1.33, "C22–C23": 1.51, "Co1–N27": 2.28, "C22–N27": 1.35, "N27–C28": 1.47}, "bader_charge_e": -1.36, "bader_charges_e": {"Co1": 0.11, "C2": 0.34, "N6": -1.38, "C7": 1.01, "C8": 0.01, "N12": -1.09, "C13": 0.34, "C17": 0.34, "N21": -1.39, "C22": 1.0, "C23": 0.02, "N27": -1.08, "C28": 0.3}, "work_function_eV": {"the_layer_alone": 2.73, "with_it": 2.13}, "wavenumbers_cm-1": "86 98 120 126 134 148 161 167 177 190 205 207 213 223 235 241 249 266 270 283 302 308 319 346 374 397 416 439 456 532 536 554 554 603 627 805 807 960 974 992 998 1029 1034 1076 1078 1085 1098 1119 1120 1141 1148 1170 1174 1337 1344 1364 1371 1372 1379 1401 1409 1413 1421 1424 1429 1430 1435 1444 1445 1449 1454 1462 1473 1507 1526 2852 2908 2908 2919 2920 2936 2943 2974 2974 2977 2982 2995 2997 3000 3018 3065 3066 3067", "to_the_nearest_spectators_Å": ["H29–H(l) 1.99", "H3–H(l) 2.08", "H30–H(l) 2.18"], "structure_Å": "Co1 0.00 0.00 0.86; C2 -0.98 -3.89 2.79; H3 -0.52 -3.97 3.79; H4 -2.02 -4.23 2.85; H5 -0.45 -4.58 2.12; N6 -0.87 -2.55 2.26; C7 -1.12 -1.50 3.06; C8 -1.71 -1.66 4.44; H9 -1.79 -2.71 4.74; H10 -1.11 -1.12 5.19; H11 -2.72 -1.22 4.47; N12 -0.87 -0.28 2.58; C13 -1.52 0.82 3.28; H14 -2.60 0.62 3.43; H15 -1.45 1.72 2.67; H16 -1.07 1.03 4.27; C17 3.78 -0.84 2.77; H18 3.21 -1.38 3.55; H19 4.56 -0.25 3.27; H20 4.27 -1.58 2.12; N21 2.92 -0.01 1.95; C22 2.20 0.96 2.50; C23 2.27 1.25 3.98; H24 1.30 1.01 4.44; H25 3.03 0.64 4.48; H26 2.48 2.31 4.18; N27 1.33 1.64 1.72; C28 0.75 2.83 2.33; H29 1.49 3.65 2.39; H30 -0.07 3.19 1.70; H31 0.35 2.65 3.34; Si(s) 0.30 -0.23 -1.47; Co(s) 1.37 1.61 -0.37; Co(s) -1.91 -0.27 -0.69; Si(s) -0.72 -2.20 0.41; Si(s) -1.03 1.76 -0.04; Si(s) 2.60 -0.31 0.13; H(l) 3.25 4.19 3.16; H(l) 1.51 -3.61 3.53; H(l) -1.78 4.49 2.12"}}, "notes": ["Each method takes the free molecule at its own lowest spin, with 1 unpaired electron in rev-vdW-DF2, but 3 in r²SCAN+rVV10. On the surface they all began from rev-vdW-DF2's spin, so one that favours another may bind it too weakly, by up to several tenths of an eV.", "On the clean face's lowest proposed path DFT found no saddle, as it only falls towards the products, so there is no top to compare.", "In RPBE the reactant lies above the free molecule at this structure, so barriers and rates from that state mean little there."], "notes_on_the_results": {"doubts": ["Another path has a saddle in rev-vdW-DF2, at +0.62 eV from this top."]}, "run_times": ["a search for a fragment's layers with the learned potential PET-MAD (249 atoms): 7,604 s on 16 vCPUs (AMD EPYC).", "anneals by molecular dynamics, and relaxations with a learned potential, and not DFT (189 atoms): 117 s on one shared H100.", "relaxations with a learned potential, and not DFT (189 atoms): 3 s on one shared H100.", "rev-vdW-DF2 relaxation of a slab in our DFT code, 5 runs (189 atoms): 240 to 1,405 s each on 16 vCPUs (AMD EPYC, Intel Xeon).", "rev-vdW-DF2 single point on a slab in our DFT code, with a search for lower electronic states, 2 runs (189 atoms): 58 to 944 s each on 16 vCPUs (AMD EPYC).", "a search for a fragment's poses with the learned potential PET-MAD (175 atoms): 1,896 s on 16 vCPUs (AMD EPYC).", "a search for a step's saddles with the learned potential PET-MAD, 2 runs (175 to 220 atoms): 2,056 to 8,421 s each on 16 vCPUs (AMD EPYC, Intel Xeon).", "a search for a fragment's poses among spectators with the learned potential PET-MAD (220 atoms): 3,729 s on 16 vCPUs (Intel Xeon).", "rev-vdW-DF2 search for a saddle and its ends in our DFT code, with the learned potential PET-MAD choosing the steps (220 atoms): 4,775 s on 16 vCPUs (Intel Xeon).", "r²SCAN+rVV10 single point on a slab in our DFT code, with a search for lower electronic states (189 atoms): 527 s on 16 vCPUs (AMD EPYC).", "optB88-vdW single point on a slab in our DFT code, with a search for lower electronic states (189 atoms): 171 s on 16 vCPUs (AMD EPYC).", "RPBE single point on a slab in our DFT code, with a search for lower electronic states (189 atoms): 109 s on 16 vCPUs (AMD EPYC).", "rev-vdW-DF2 single point on a slab in our DFT code, with a search for lower electronic states (220 atoms): 819 s on 32 vCPUs (Intel Xeon).", "r²SCAN+rVV10 single point on a slab in our DFT code, with a search for lower electronic states (220 atoms): 462 s on 32 vCPUs (Intel Xeon).", "optB88-vdW single point on a slab in our DFT code, with a search for lower electronic states (220 atoms): 113 s on 32 vCPUs (Intel Xeon).", "RPBE single point on a slab in our DFT code, with a search for lower electronic states (220 atoms): 52 s on 32 vCPUs (AMD EPYC).", "rev-vdW-DF2 force constants of an adsorbate by finite differences in our DFT code, 6 runs (220 atoms): 902 to 3,073 s each on 16 vCPUs (AMD EPYC, Intel Xeon)."]}